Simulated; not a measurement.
{"formula": "LaMgNi2Zn2", "space_group": "P-3m1", "property": "relaxed structure and formation energy", "method": {"name": "r²SCAN", "program": "dft", "known_error": "On alloys and other crystals with few anions or none in our tests, it missed measured formation enthalpies by 0.05 eV per atom and volumes by 1.5% on average. Its competing phases and elements may have used any of our builds. Put on one zero, their energies agreed within 0.13 meV per atom in nine of ten, but about one magnetic run in fifty ended in another state."}, "notes": ["A learned potential took the relaxation's first steps, and DFT finished it. No distortion of lower symmetry was looked for, except any that an order of spins or orbitals brings, so the crystal may be unstable against one.", "The hull is built from a list of measured and predicted phases of these elements, in the same method. Most of those were relaxed by a learned potential and then loosely by DFT, which in a few left the potential's cell as it was.", "In our tests the cohesive energies of 22 transition metals missed by 0.4 eV per atom on average, and a compound carries its elements' errors in proportion.", "The states at the Fermi level are averaged over about 0.1 eV.", "Our list of phases has no other structure of this formula, so none was compared."], "values": {"formation_energy_eV_per_atom": -0.278, "energy_above_hull_meV_per_atom": 48, "cohesive_energy_eV_per_atom": 3.26, "band_gap_eV": 0.0, "states_at_fermi_level_per_eV_per_atom": 0.41, "unenhanced_sommerfeld_coefficient_mJ_per_K2_per_mol_of_atoms": 0.97, "density_g_per_cm3": 6.46, "volume_Å3_per_atom": 17.63, "magnetic_order": "none", "dimensions_of_bonding": 3, "is_polar": false, "nearest_neighbours_Å": {"Ni–Zn": 2.45, "Mg–Zn": 2.75, "La–Ni": 3.22}, "neighbours": {"La": "6 Ni at 3.22 Å, 6 Zn at 3.26 Å and 2 Mg at 3.38 Å", "Mg": "6 Zn at 2.75 Å, 6 Ni at 2.77 Å and 2 La at 3.38 Å", "Ni": "4 Zn (3 at 2.45 and 1 at 2.53 Å), 3 Mg at 2.77 Å and 3 La at 3.22 Å", "Zn": "4 Ni (3 at 2.45 and 1 at 2.53 Å), 3 Mg at 2.75 Å and 3 La at 3.26 Å"}, "shortest_distances_of_other_pairs_Å": {"Zn–Zn": 3.49, "Ni–Ni": 3.56}, "lowest_mixture_of_other_formulas": [{"formula": "LaNi3Zn2", "space_group": "P6/mmm", "share_of_atoms": 0.452, "formation_energy_eV_per_atom": -0.365, "structure_is_by_analogy": true}, {"formula": "LaNiZn2", "space_group": "Cmcm", "share_of_atoms": 0.302, "formation_energy_eV_per_atom": -0.406, "structure_is_by_analogy": true}, {"formula": "La2Mg17", "space_group": "P6_3/mmc", "share_of_atoms": 0.151, "formation_energy_eV_per_atom": -0.093, "structure_is_from": "the Materials Project"}, {"formula": "MgNiZn", "space_group": "Imma", "share_of_atoms": 0.095, "formation_energy_eV_per_atom": -0.257, "structure_is_by_analogy": true}], "energy_above_that_mixture_meV_per_atom": 48}, "structure": {"cell": {"a": 4.248, "c": 6.769}, "sites": [["La", "1a", 0, 0, 0], ["Mg", "1b", 0, 0, 0.5], ["Ni", "2d", "1/3", "2/3", 0.3093], ["Zn", "2d", "1/3", "2/3", 0.6834]], "relaxed_in": "r²SCAN", "before_relaxation": {"source": "a calculated one from the Alexandria database", "space_group": "P-3m1", "cell": {"a": 4.286, "c": 6.799}, "sites": [["La", "1a", 0, 0, 0], ["Mg", "1b", 0, 0, 0.5], ["Ni", "2d", "1/3", "2/3", 0.3011], ["Zn", "2d", "1/3", "2/3", 0.687]]}}, "notes_on_the_results": {"notes": ["The formation energy is relative to double hcp La, hcp Mg, ferromagnetic fcc Ni and hcp Zn.", "No lower state came from starting with parallel or opposed spins."]}, "run_times": {"relaxation_and_ground_state": ["The learned potential PET-OMat, first guess at the structure, which DFT may not use (6 atoms): 11 s on 4 vCPUs (AMD EPYC).", "r²SCAN single point, 11 runs: from 7 s (6 atoms, 450 k-points, light settings) to 17 s (12 atoms, 225 k-points, spin-polarised, light settings) on 4 vCPUs (AMD EPYC), summing to 2.2 min.", "r²SCAN single point, 2 runs (12 atoms, 288 k-points, spin-polarised, light settings): 13 to 14 s each on 16 vCPUs (AMD EPYC).", "r²SCAN relaxation (6 atoms, 450 k-points, 6 steps): 19 s on 4 vCPUs (AMD EPYC).", "r²SCAN relaxation (6 atoms, 972 k-points, 4 steps): 13 s on 16 vCPUs (AMD EPYC).", "r²SCAN single point with band energies (6 atoms, 450 k-points, bands at 231 k-points): 20 s on 4 vCPUs (AMD EPYC).", "Together these used 23 vCPU-minutes."]}}